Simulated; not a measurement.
{"formula": "Pd3Si", "space_group": "Pnma", "property": "relaxed structure and ground state", "method": {"name": "SCAN", "program": "VASP 6.6.1", "in_general": "The crystal is relaxed with density functional theory in VASP, a plane-wave PAW code, using SCAN, a meta-GGA functional, with spin. DFT starts from a learned potential's guess (PET-MAD or PET-OMat) where that lies near the starting structure, and from the starting structure too where the guess goes far. A few collinear magnetic orders are tried wherever a moment survives, and the relaxation keeps the starting symmetry unless such an order lowers it. All this is at 0 K, for perfectly ordered crystals, without zero-point energy, spin–orbit coupling, a Hubbard U or long-range dispersion forces. VASP gives the energies, forces and stresses, and our own optimiser moves the atoms and the cell, with the stress corrected for the finite cutoff."}, "structure": {"cell": {"a": 5.805, "b": 7.516, "c": 5.234}, "sites": [["Pd", "4c", 0.0068, 0.25, 0.1002], ["Pd", "8d", 0.1781, 0.0533, 0.6745], ["Si", "4c", 0.3921, 0.25, 0.9668]], "relaxed_in": "SCAN", "starting_structure": "a calculated one from the Materials Project", "before_relaxation": {"space_group": "Pnma", "cell": {"a": 5.823, "b": 7.556, "c": 5.292}, "sites": [["Pd", "4c", 0.0054, 0.25, 0.0965], ["Pd", "8d", 0.1783, 0.0521, 0.6769], ["Si", "4c", 0.394, 0.25, 0.9701]]}}, "values": {"volume_Å3_per_atom": 14.27, "density_g_per_cm3": 10.1, "formation_energy_eV_per_atom": -0.667, "band_gap_eV": 0.0, "magnetic_order": "none"}, "notes_on_the_results": {"notes": ["Relaxed Pd₃Si: space group Pnma, 16 atoms in the primitive cell, 14.27 Å³ per atom, 10.10 g/cm³", "Neighbours: Pd1 has 2 Si at 2.34 and 2.36 Å (124° apart) and 8 Pd at 2.78 to 2.95 Å. Pd2 has 3 Si (1 at 2.34, 1 at 2.46 and 1 at 2.56 Å) and 10 Pd at 2.78 to 3.01 Å. Si has 8 Pd at 2.34 to 2.56 Å. The shortest Si–Si distance is 3.68 Å.", "DFT ends in this structure both from the starting structure and from a learned potential's guess.", "Formation energy: −0.667 eV per atom, from fcc Pd (space group Fm-3m, ferromagnetic in SCAN, unlike the real metal) and Si (space group Fd-3m).", "Magnetism: no moments. No lower state came from starting with parallel spins.", "Band gap (SCAN): none, so it is a metal. Its electrons could fill whole bands, but these overlap the next by at least 0.72 eV. The density of states at the Fermi level, averaged over about 0.1 eV, is 0.19 per eV per atom."]}, "run_times": {"this_calculation": ["VASP, SCAN single point, 3 runs (16 atoms, light settings): from 8.2 min (24 k-points, spin-polarised) to 15 min (96 k-points) on 4 vCPUs (AMD EPYC), summing to 32 min.", "VASP, SCAN single point, 3 runs (16 atoms): from 2.9 min (128 k-points) to 5.8 min (200 k-points) on 16 vCPUs, summing to 13 min.", "The learned potential PET-OMat, finite-difference Hessian to precondition DFT's relaxation, 3 runs (16 atoms): 13 to 14 s each on 4 vCPUs (AMD EPYC), summing to 40 s.", "VASP, SCAN relaxation, 3 runs (16 atoms): from 6.3 min (36 k-points, 4 steps) to 26 min (80 k-points, 13 steps) on 16 vCPUs, summing to 45 min.", "VASP, SCAN single point with band energies (16 atoms, 200 k-points, bands at 116 k-points): 20 min on 16 vCPUs (AMD EPYC).", "Together these used 23 vCPU-hours."]}}